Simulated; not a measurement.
{"formula": "EuRhF6", "space_group": "P-1", "property": "Bader charges", "method": {"name": "r²SCAN, with Bader's analysis of the density", "program": "our DFT code", "known_error": "In our tests on over 100 crystals, our DFT code's and VASP's mean charges of an element differed by 0.01 e in the median, and by about 0.3 e at most, in perchlorates, where our DFT code's match a calculation with all the electrons."}, "notes": ["A Bader charge is not an oxidation state: in a salt it's usually smaller, and in an alloy it also counts how the atoms share the space.", "Our own script averages the atoms' charges, and gives any maximum of the density on a bond between two like atoms of a non-metal or metalloid to those atoms.", "The remaining notes are on the crystal's structure and ground state.", "r²SCAN puts Eu's filled 4f levels too high, which narrows the gap of a compound of divalent Eu or closes it, and its volume can be 5% too small. It also binds trivalent Eu too weakly, by about 0.6 eV for each Eu atom beyond its usual error, in our test against measurement.", "Beside the open 4f shell of trivalent Ce, Eu or Yb, the gap in r²SCAN usually opens at the 4f levels, and was 4 to 8 times too narrow in our tests on five oxides.", "r²SCAN can choose the wrong magnetic order, or give one to a crystal that really has none."], "caution": "The crystal's structure or ground state is in some doubt; see the notes after the results.", "structure": {"cell": {"a": 5.118, "b": 5.266, "c": 5.706, "alpha": 64.86, "beta": 65.79, "gamma": 62.12}, "sites": [["Eu", "1a", 0, 0, 0], ["Rh", "1h", 0.5, 0.5, 0.5], ["F", "2i", 0.132, 0.7252, 0.7274], ["F", "2i", 0.265, 0.5705, 0.2657], ["F", "2i", 0.4194, 0.1292, 0.7387]], "relaxed_in": "r²SCAN", "starting_structure": "a calculated one from the Alexandria database"}, "values": {"mean_charges_e": {"Eu": 2.26, "Rh": 1.78, "F": -0.67}, "mean_basin_volumes_Å3": {"Eu": 16.0, "Rh": 11.6, "F": 15.2}}, "ground_state": {"method": "r²SCAN", "program": "our DFT code", "energy_above_hull_meV_per_atom": 56, "magnetic_order": "ferromagnetic"}, "notes_on_the_results": {"notes": ["The remaining notes are on the crystal's structure and ground state.", "The crystal's relaxation began in space group R-3 with 8 atoms in the primitive cell, and didn't keep that symmetry.", "Its Eu has a moment of about 6 μB, which marks it as trivalent, or nearly so. The real trivalent ion has no moment in its ground state, since its orbital moment, which is left out here, cancels its spin. r²SCAN also puts its one empty majority-spin 4f level at or just above the Fermi level, which closes any real gap or makes it far too narrow."]}, "run_times": {"this_property": ["Our DFT code, r²SCAN single point with Bader charges (16 atoms, 200 k-points, spin-polarised): 2.0 min on 16 vCPUs (Intel Xeon)."]}}